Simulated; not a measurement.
{"formula": "Ba2Bi2Si4O13", "space_group": "C2/c", "property": "refractive index and optical absorption", "method": {"name": "r²SCAN by independent particles, moved to HSE06's gap, without excitons, local fields, phonons or spin–orbit coupling", "program": "dft", "known_error": "In our tests on 54 crystals with direct gaps over 1.2 eV, it missed the refractive index measured below the gap by 3% on average, while Abbe numbers were about a quarter too high, and absorption near the edge was often only half the measured."}, "notes": ["If p, d or f levels of Bi form a band edge, spin–orbit coupling mixes them, which can brighten a weak or forbidden transition, though not one that parity forbids, and can shrink the spread between polarisations.", "The onsets share the error of HSE06's gap. In our tests on 56 compounds of Tl, Pb or Bi, HSE06 without spin–orbit coupling missed the measured gap by 0.5 eV on average, and was usually too wide.", "Coordinates of k are in the reciprocal axes of the conventional cell.", "The remaining notes are on the crystal's structure and ground state.", "With spin–orbit coupling a gap in r²SCAN is usually too narrow, so it needn't be nearer the real one than the gap without."], "caution": "Some of these results are doubtful; see the notes after them.", "structure": {"cell": {"a": 13.244, "b": 5.481, "c": 17.111, "beta": 102.69}, "sites": [["Ba", "8f", 0.1763, 0.0057, 0.3273], ["Bi", "8f", 0.1205, 0.0425, 0.0777], ["Si", "8f", 0.061, 0.4435, 0.6793], ["Si", "8f", 0.1318, 0.4673, 0.4516], ["O", "4e", 0, 0.6308, 0.25], ["O", "8f", 0.0248, 0.391, 0.9044], ["O", "8f", 0.1052, 0.2819, 0.1897], ["O", "8f", 0.1083, 0.1783, 0.4555], ["O", "8f", 0.152, 0.2449, 0.6844], ["O", "8f", 0.1694, 0.4073, 0.0381], ["O", "8f", 0.2124, 0.4946, 0.8915]], "relaxed_in": "r²SCAN", "starting_structure": "a guess, made by putting other elements into another crystal's structure, and relaxing or resizing it with learned potentials"}, "values": {"refractive_index_at_long_wavelengths": 1.85, "electronic_permittivity": 3.41, "refractive_index_at_589_nm": 1.88, "refractive_index_at_589_nm_by_polarisation": {"nearly perpendicular to the bc plane": 1.86, "at 4° from c": 1.89, "along b": 1.89}, "birefringence_at_long_wavelengths": 0.035, "birefringence_at_589_nm": 0.037, "abbe_number": 37, "onset_of_direct_absorption_at_1_per_μm_eV": 5.33, "onset_above_band_gap_eV": 0.1, "onset_of_direct_absorption_at_10_per_μm_eV": 5.44, "direct_absorption_at_589_nm_per_μm": 0, "efficiency_of_an_ideal_solar_cell_0.5_μm_thick_by_direct_absorption_percent": 0.0}, "ground_state": {"method": "r²SCAN", "program": "dft", "energy_above_hull_meV_per_atom": 0, "magnetic_order": "none"}, "notes_on_the_results": {"notes": ["Every transition is moved up by 0.76 eV, which makes the least direct gap 5.33 eV, as in HSE06. The band gap in HSE06 is 5.23 eV, and without phonons nothing is absorbed between the two.", "The transition across r²SCAN's least direct gap, at a point near k = (0.75, 0.16, 0.24), is weak: its Kane energy 2|p|²/m is 0.19 eV, as a mean over polarisations. The first transition at that point whose mean Kane energy is 1 eV or more lies 0.14 eV higher.", "Some polarisation reaches 1 per μm at 5.33 eV, and at 5.42 eV all of them do, a spread of 0.09 eV. The first polarisation lies at 47° from c and the last at 32° from a, 87° apart.", "Up to 12 eV, the mean ε₂, smoothed by 0.1 eV, has peaks of 1.8 at 5.8 eV, 3.9 at 6.9 eV and 3.8 at 7.9 eV.", "Spin–orbit coupling, which is left out, narrows the least direct gap by 0.56 eV, and may move the onsets by as much.", "The remaining notes are on the crystal's structure and ground state.", "The ground state's band edges weren't searched for again with spin–orbit coupling, so its gap with that may be too wide.", "Without spin–orbit coupling, a wide gap in r²SCAN of an oxide of Bi is typically within about 10% of the measured edge of absorption."]}, "run_times": {"this_property": ["HSE06 single point with band energies (42 atoms, 12 k-points, bands at 5 k-points): 53 s on 16 vCPUs (AMD EPYC).", "r²SCAN single point with independent-particle optics (42 atoms, 36 k-points, 292 bands, k·p interpolation between the k-points): 56 s on 16 vCPUs (AMD EPYC).", "r²SCAN single point with independent-particle optics (42 atoms, 36 k-points, 1 k-point for the optics, 100 empty bands): 29 s on 16 vCPUs (AMD EPYC).", "Together these used 37 vCPU-minutes."]}}